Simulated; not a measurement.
{"formula": "Cs3Mn4P12O36", "space_group": "Cm", "property": "orbital make-up of the electronic states", "method": {"name": "r²SCAN+U (U = 1.7 eV on Mn), with Löwdin's projections of the states", "program": "our DFT code", "known_error": "In our tests on eleven compounds of Cr to Ni, VASP's U, which acts on other orbitals than our DFT code's, gave the d states 1 to 9 points more of the valence edge, in one made the lowest empty state another band's, and moved the d states' centre up by up to 0.4 eV and the anion's p down by up to 0.6 in the five where those were compared, while another choice of orbitals often changes a share by 10 to 60% of itself."}, "notes": ["Our DFT code projects the states on free atoms' orbitals, made orthogonal by Löwdin's method, and our own script averages over energy, so counts and shares are approximate.", "A shell's centre is the mean energy of the middle 80% of its filled states, over all its element's atoms, and its marks are the means around their 10% and 90% points. Its count includes its share of the bonds, so a formally empty shell has one too.", "Energies are from the valence-band top, and states are counted down to −12 eV, or −17 for Cs 5p. A shell may have gaps between its marks, so its centre is a mean and needn't be a level. Weight in a distant band can pull a mark far out, and the centre too.", "The U lowers the filled states of the shell that it acts on and raises the empty ones, so these figures depend on its size.", "The shares of the highest filled and the lowest empty state are means over any states that are degenerate with them. Those within 0.3 eV can differ, since a flatter band nearby can outweigh that state.", "The rest of the states lies in shells that aren't named, such as most elements' outer s, or in no orbital, as between the atoms. Most metals' empty p shells aren't projected on, so their neighbours' counts and shares take in part of that weight.", "The empty d shell of Cs isn't projected on, so the other atoms' shares take in part of that weight.", "These states are calculated without spin–orbit coupling, which would split Cs 5p.", "The remaining notes are on the crystal's structure and ground state.", "In our tests on oxides of divalent Mn or Ni, the gap in r²SCAN with a U was mostly too narrow, by up to 1.8 eV.", "r²SCAN+U can choose the wrong magnetic order, or give one to a crystal that really has none.", "With a U, an order of the d orbitals can distort a crystal far more than it really does."], "caution": "Some of these results are doubtful; see the notes after them.", "values": {"filled_shells": {"Cs 5p": {"electrons_per_atom": 6.0, "centre_eV": -7.27, "lower_mark_eV": -7.8, "upper_mark_eV": -6.2}, "Mn 3d": {"electrons_per_atom": 5.1, "centre_eV": -2.5, "lower_mark_eV": -6.1, "upper_mark_eV": -0.3}, "P 3p": {"electrons_per_atom": 1.0, "centre_eV": -6.8, "lower_mark_eV": -10.1, "upper_mark_eV": -3.3}, "O 2p": {"electrons_per_atom": 4.8, "centre_eV": -4.51, "lower_mark_eV": -7.9, "upper_mark_eV": -2.3}}, "shares_within_0.3_eV_of_the_valence_band_top_percent": {"Mn 3d": 65, "O 2p": 28, "P 3p": 2, "the rest": 6}, "shares_within_0.3_eV_of_the_conduction_band_bottom_percent": {"Mn 3d": 58, "O 2p": 32, "P 3p": 2, "the rest": 8}, "shares_of_the_highest_filled_state_percent": {"Mn 3d": 64, "O 2p": 29, "P 3p": 1, "the rest": 5}, "shares_of_the_lowest_empty_state_percent": {"Mn 3d": 58, "O 2p": 32, "P 3p": 2, "the rest": 8}, "other_spins_edge_below_the_valence_band_top_eV": 0.14, "other_spins_edge_above_the_conduction_band_bottom_eV": 2.46, "top_and_bottom_have_opposite_spins": false}, "structure": {"cell": {"a": 16.317, "b": 10.042, "c": 12.505, "beta": 127.51}, "sites": [["Cs", "2a", 0, 0, 0], ["Cs", "4b", 0.004, 0.2151, 0.4985], ["Mn", "2a", 0.212, 0, 0.9118], ["Mn", "2a", 0.2487, 0, 0.4261], ["Mn", "2a", 0.7496, 0, 0.5739], ["Mn", "2a", 0.7986, 0, 0.0918], ["P", "2a", 0.245, 0, 0.6843], ["P", "2a", 0.3335, 0, 0.2203], ["P", "2a", 0.668, 0, 0.7673], ["P", "2a", 0.7715, 0, 0.3344], ["P", "4b", 0.1036, 0.2923, 0.8709], ["P", "4b", 0.13, 0.2937, 0.3002], ["P", "4b", 0.3769, 0.2098, 0.7021], ["P", "4b", 0.4064, 0.2019, 0.1261], ["O", "2a", 0.1784, 0, 0.5343], ["O", "2a", 0.1841, 0, 0.7394], ["O", "2a", 0.2313, 0, 0.0794], ["O", "2a", 0.3303, 0, 0.3358], ["O", "2a", 0.6521, 0, 0.6369], ["O", "2a", 0.7732, 0, 0.8977], ["O", "2a", 0.8288, 0, 0.483], ["O", "2a", 0.8362, 0, 0.2872], ["O", "4b", 0.0167, 0.3417, 0.1698], ["O", "4b", 0.1019, 0.1476, 0.8398], ["O", "4b", 0.103, 0.3745, 0.7596], ["O", "4b", 0.1437, 0.1496, 0.2873], ["O", "4b", 0.1473, 0.3442, 0.4246], ["O", "4b", 0.1825, 0.3443, 0.008], ["O", "4b", 0.1964, 0.3746, 0.2668], ["O", "4b", 0.318, 0.1252, 0.7465], ["O", "4b", 0.3265, 0.1442, 0.9903], ["O", "4b", 0.3544, 0.1543, 0.5761], ["O", "4b", 0.3583, 0.3521, 0.7125], ["O", "4b", 0.4, 0.1247, 0.2353], ["O", "4b", 0.41, 0.3461, 0.1535], ["O", "4b", 0.4926, 0.1712, 0.8299]], "relaxed_in": "r²SCAN+U (U = 1.7 eV on Mn)", "starting_structure": "a measured one from the Crystallography Open Database"}, "ground_state": {"method": "r²SCAN+U", "program": "our DFT code", "energy_above_hull_meV_per_atom": 0, "magnetic_order": "ferrimagnetic", "kind_of_order_is_decided_in_this_method": false}, "notes_on_the_results": {"notes": ["What a shell has below the lowest energy that is counted, as in the 2s bands of N, O and F, is left out, so its count can be short. That limit may run through a band here, so the marks and centres of P 3p may depend on it.", "The highest energy at which Cs 5p holds most of the states is −6.89 eV, with no empty range between that and the next filled states.", "The remaining notes are on the crystal's structure and ground state.", "The crystal's relaxation began in space group C2/m with 55 atoms in the primitive cell, and didn't keep that symmetry.", "The magnetic order is undecided, since the runs disagree on how the lowest states rank.", "Against the structure on which the magnetic orders were first compared, the lowest one's relaxation shifts atoms by up to 0.18 Å.", "The electrons with a U may settle in several states, and this is the lowest that a search found in this cell."]}, "run_times": {"this_property": ["Our DFT code, r²SCAN+U single point with density of states (55 atoms, 4×4×4 k-mesh, 7×7×7 k-mesh for the density of states, spin-polarised): 17 min on 16 vCPUs (AMD EPYC)."]}}